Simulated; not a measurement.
{"formula": "NaAlH3BP2O10", "space_group": "C2/c", "property": "electric field gradients and quadrupole couplings", "method": {"name": "r²SCAN", "program": "dft", "known_error": "In our tests on 74 crystals, 83 quadrupole couplings of various elements lay typically 10% from the measured ones, and within 25% four times in five, though small ones can be far off."}, "notes": ["The gradients are for atoms at rest. Vzz is the tensor's principal value of largest size. A coupling is the size of eQVzz/h, for the isotope's tabulated quadrupole moment Q (Stone, IAEA, INDC(NDS)-0833, 2021). A site's number counts its element's sites in the structure's order.", "Our tests had no ²H. Where water or a CH₃, NH₃ or NH₄ group turns, a measured coupling is an average, and can be far smaller.", "The remaining notes are on the crystal's structure and ground state.", "The gap in r²SCAN is typically 20 to 30% too narrow, by our tests."], "caution": "Some of these results are doubtful; see the notes after them.", "values": {"sites": {"Na": {"Vzz_1e21_V_per_m2": 0.47, "asymmetry": 0.4, "isotope": "23Na", "quadrupole_coupling_size_MHz": 1.19, "highest_NQR_line_MHz": 0.609}, "Al": {"Vzz_1e21_V_per_m2": -0.88, "asymmetry": 0.54, "Vzz_axis": "towards a neighbouring O", "isotope": "27Al", "quadrupole_coupling_size_MHz": 3.11, "highest_NQR_line_MHz": 0.889}, "H1": {"Vzz_1e21_V_per_m2": 0.42, "asymmetry": 0.82, "isotope": "2H", "quadrupole_coupling_size_MHz": 0.029, "highest_NQR_line_MHz": 0.027}, "H2": {"Vzz_1e21_V_per_m2": 3.69, "asymmetry": 0.13, "isotope": "2H", "quadrupole_coupling_size_MHz": 0.255, "highest_NQR_line_MHz": 0.2}, "B": {"Vzz_1e21_V_per_m2": -0.172, "asymmetry": 0.58, "isotope": "11B", "quadrupole_coupling_size_MHz": 0.169, "highest_NQR_line_MHz": 0.089}, "P": {"Vzz_1e21_V_per_m2": 3.21, "asymmetry": 0.51}, "O1": {"Vzz_1e21_V_per_m2": -13.8, "asymmetry": 0.7, "isotope": "17O", "quadrupole_coupling_size_MHz": 8.57, "highest_NQR_line_MHz": 2.38}, "O2": {"Vzz_1e21_V_per_m2": 11.9, "asymmetry": 0.45, "isotope": "17O", "quadrupole_coupling_size_MHz": 7.39, "highest_NQR_line_MHz": 2.14}, "O3": {"Vzz_1e21_V_per_m2": 8.9, "asymmetry": 0.74, "isotope": "17O", "quadrupole_coupling_size_MHz": 5.51, "highest_NQR_line_MHz": 1.52}, "O4": {"Vzz_1e21_V_per_m2": 9.36, "asymmetry": 0.43, "isotope": "17O", "quadrupole_coupling_size_MHz": 5.79, "highest_NQR_line_MHz": 1.68}, "O5": {"Vzz_1e21_V_per_m2": 9.42, "asymmetry": 0.39, "isotope": "17O", "quadrupole_coupling_size_MHz": 5.83, "highest_NQR_line_MHz": 1.7}}}, "structure": {"cell": {"a": 10.422, "b": 7.968, "c": 9.006, "beta": 117.13}, "sites": [["Na", "4e", 0, 0.1337, 0.25], ["Al", "4c", 0.25, 0.25, 0], ["H", "4d", 0.25, 0.25, 0.5], ["H", "8f", -0.0029, 0.3177, 0.9327], ["B", "4e", 0, 0.5312, 0.25], ["P", "8f", 0.2248, 0.0663, 0.6807], ["O", "8f", 0.0678, 0.3656, 0.9022], ["O", "8f", 0.1078, 0.42, 0.2424], ["O", "8f", 0.1624, 0.202, 0.543], ["O", "8f", 0.1771, 0.1092, 0.109], ["O", "8f", 0.1781, 0.098, 0.815]], "relaxed_in": "r²SCAN", "starting_structure": "a measured one from the Crystallography Open Database"}, "ground_state": {"method": "r²SCAN", "program": "dft", "energy_above_hull_meV_per_atom": 0, "magnetic_order": "none"}, "notes_on_the_results": {"notes": ["By Löwdin's projections, Al's p orbital along the axis of Vzz holds 0.41 electrons, and the two across it 0.41 each on average. These counts move charge from anions to cations, so they compare only between sites with like neighbours, and to about 0.03 electron. In our tests an imbalance of under 0.2 electron followed the gradient poorly.", "Where the asymmetry is near 1, Vzz's sign and axis say little."]}, "run_times": {"this_property": ["r²SCAN single point with electric field gradients (36 atoms, 128 k-points): 11 s on 16 vCPUs (AMD EPYC).", "r²SCAN single point (36 atoms, 128 k-points): 15 s on 16 vCPUs (AMD EPYC).", "Together these used 6.9 vCPU-minutes."]}}